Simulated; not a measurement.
{"formula": "Ba8Ta7O24", "space_group": "P3m1", "property": "orbital make-up of the electronic states", "method": {"name": "r²SCAN, with Löwdin's projections of the states", "program": "our DFT code", "known_error": "In our tests on 61 crystals, our DFT code and VASP agreed within 0.05 eV on a centre and 1 point on a share nine times in ten, but another choice of orbitals often changes a share by 10 to 60% of itself, and typically moves a centre by 0.1 eV, or by 0.3 for an early metal's d and 0.7 for a metal's p."}, "notes": ["Our DFT code projects the states on free atoms' orbitals, made orthogonal by Löwdin's method, and our own script averages over energy, so counts and shares are approximate.", "A shell's centre is the mean energy of the middle 80% of its filled states, over all its element's atoms, and its marks are the means around their 10% and 90% points. Its count includes its share of the bonds, so a formally empty shell has one too.", "What a shell has below the lowest energy that is counted, as in the 2s bands of N, O and F, is left out, so its count can be short.", "Energies are from the Fermi level, and states are counted down to −12 eV, or −17 for Ba 5p. A shell may have gaps between its marks, so its centre is a mean and needn't be a level. Weight in a distant band can pull a mark far out, and the centre too.", "Densities of states are of both spins, and are converged to about 5%, except beside narrow peaks and in dips. Those at the Fermi level are averaged over about 0.1 eV, so beside a steep edge they take in its tail.", "The rest of the states lies in shells that aren't named, such as most elements' outer s, or in no orbital, as between the atoms. Most metals' empty p shells aren't projected on, so their neighbours' counts and shares take in part of that weight.", "The empty d shell of Ba is projected on for the shares, and not for the counts.", "The d shell of Ba is wide enough to take in part of the neighbours' states, so its weight at the Fermi level can be too high.", "These states are calculated without spin–orbit coupling, which would split Ba 5p and Ta 5d."], "structure": {"cell": {"a": 5.851, "c": 19.003}, "sites": [["Ba", "1a", 0, 0, 0], ["Ba", "1a", 0, 0, 0.2207], ["Ba", "1a", 0, 0, 0.6012], ["Ba", "1b", "1/3", "2/3", 0.0951], ["Ba", "1b", "1/3", "2/3", 0.4864], ["Ba", "1b", "1/3", "2/3", 0.717], ["Ba", "1c", "2/3", "1/3", 0.3503], ["Ba", "1c", "2/3", "1/3", 0.8647], ["Ta", "1a", 0, 0, 0.4133], ["Ta", "1a", 0, 0, 0.7899], ["Ta", "1b", "1/3", "2/3", 0.2904], ["Ta", "1b", "1/3", "2/3", 0.9154], ["Ta", "1c", "2/3", "1/3", 0.1584], ["Ta", "1c", "2/3", "1/3", 0.5327], ["Ta", "1c", "2/3", "1/3", 0.6669], ["O", "3d", 0.1649, 0.8351, 0.8412], ["O", "3d", 0.1679, 0.8321, 0.3542], ["O", "3d", 0.4895, 0.5105, 0.9658], ["O", "3d", 0.4975, 0.5025, 0.2341], ["O", "3d", 0.5053, 0.4947, 0.6002], ["O", "3d", 0.8294, 0.1706, 0.1134], ["O", "3d", 0.8363, 0.1637, 0.4742], ["O", "3d", 0.8375, 0.1625, 0.7228]], "relaxed_in": "r²SCAN", "starting_structure": "a calculated one from the Materials Project"}, "values": {"filled_shells": {"Ba 5p": {"electrons_per_atom": 5.9, "centre_eV": -14.03, "lower_mark_eV": -14.4, "upper_mark_eV": -12.5}, "Ta 5d": {"electrons_per_atom": 2.5, "centre_eV": -6.46, "lower_mark_eV": -8.2, "upper_mark_eV": -1.9}, "O 2p": {"electrons_per_atom": 5.0, "centre_eV": -5.65, "lower_mark_eV": -7.8, "upper_mark_eV": -4.1}}, "states_at_the_fermi_level_per_eV_per_atom": 0.12, "mean_states_per_eV_per_atom_in_ranges_from_the_fermi_level": {"−1.5 to 0 eV": 0.051, "−0.3 to 0 eV": 0.076, "0 to 0.3 eV": 0.18, "0 to 1.5 eV": 0.26}, "shares_at_the_fermi_level_percent": {"Ta 5d": 79, "O 2p": 13, "Ba 5d": 5, "the rest": 3}, "states_at_the_fermi_level_per_eV_per_atom_of_its_element": {"Ba 5d": 0.029, "Ta 5d": 0.51, "O 2p": 0.024}}, "ground_state": {"method": "r²SCAN", "program": "our DFT code", "energy_above_hull_meV_per_atom": 46, "magnetic_order": "none"}, "notes_on_the_results": {"notes": ["Within 1.5 eV of the Fermi level the density of states, per eV and atom and averaged over about 0.1 eV, is highest (0.58) at the upper end of that range. Unaveraged, it is under 0.002, as in a gap or a very light band, from about −3.43 to −1.28 eV.", "The remaining notes are on the crystal's structure and ground state.", "The ground state's Fermi level lies about 1.2 eV above a gap of about 2.2 eV, with 3 electrons between them for every 39 atoms."]}, "run_times": {"this_property": ["Our DFT code, r²SCAN single point with density of states, 2 runs (39 atoms, 147 k-points, 676-point k-mesh for the density of states): 3.1 to 3.2 min each on 16 vCPUs (AMD EPYC).", "Of these, the runs added for the analysis of the shells (methods run: r²SCAN) used 52 vCPU-minutes.", "Of these, the runs added for the analysis of the Fermi level (methods run: r²SCAN) used 49 vCPU-minutes.", "A calculation may also rest on runs that weren't added for it."]}}